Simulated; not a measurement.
{"formula": "GaSiAsS", "space_group": "P3m1", "property": "band gap under pressure", "method": {"name": "r²SCAN+rVV10, from cells of slightly less and more volume with the shape and atoms relaxed, at 0 K", "program": "dft", "known_error": "In our tests of r²SCAN on nine mostly stiff crystals without moments, the gap's dE/d ln V was on average 1.0 eV from the measured one and its dE/dP 7 meV per GPa, though a soft crystal's error per GPa can be many times that."}, "notes": ["Its molecules, chains or layers are only weakly bound to one another, so the modulus, and any slope per GPa, is rough.", "The remaining notes are on the crystal's structure and ground state.", "The gap in r²SCAN+rVV10 is typically 20 to 30% too narrow, by our tests."], "caution": "Some of these results are doubtful; see the notes after them.", "structure": {"cell": {"a": 3.645, "c": 7.796}, "sites": [["Ga", "1a", 0, 0, 0], ["Si", "1a", 0, 0, 0.306], ["As", "1b", "1/3", "2/3", 0.4453], ["S", "1c", "2/3", "1/3", 0.8679]], "relaxed_in": "r²SCAN+rVV10", "starting_structure": "a calculated one from the Alexandria database"}, "values": {"gap_slope_with_pressure_meV_per_GPa": -326, "gap_slope_with_log_volume_eV": 8.21, "least_direct_gap_slope_with_log_volume_eV": null, "hydrostatic_bulk_modulus_GPa": 25.2}, "ground_state": {"method": "r²SCAN+rVV10", "program": "dft", "energy_above_hull_meV_per_atom": 82, "band_gap_eV": 1.33, "magnetic_order": "none"}, "notes_on_the_results": {"notes": ["With 2% less and more volume (steps of 0.02 in ln V), and the shape and atoms relaxed, the pressure changes by +0.57 and −0.44 GPa, which is a bulk modulus of 25.2 GPa. Each 1% of volume changes a by 0.09% and c by 0.83%.", "The r²SCAN+rVV10 gap changes by −168 meV when squeezed and by +160 meV when stretched, so dE/d ln V is 8.21 eV and dE/dP is −325.5 meV per GPa.", "The least direct gap changes by −88 meV when squeezed and by +79 meV when stretched. Those make no single slope. The squeezed side alone gives a dE/d ln V of 4.40 eV and the stretched side 3.95, and neither counts as a result."]}, "run_times": {"this_property": ["r²SCAN+rVV10 relaxation in a fixed cell, 5 runs (4 atoms, 500 k-points): from 7 s (1 step) to 27 s (6 steps) on 4 vCPUs, summing to 77 s.", "r²SCAN+rVV10 single point with band energies, 3 runs (4 atoms, 144 k-points, bands at 53 k-points): 7 to 8 s each on 4 vCPUs (AMD EPYC), summing to 22 s.", "Together these used 6.6 vCPU-minutes."]}}